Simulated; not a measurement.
{"material": "amorphous SiO₂/largely crystalline HfO₂ with an oxide layer of 75% Ba and 25% Sr", "family": "dipole layers between amorphous silica and largely crystalline hafnia", "design": {"dopant": "Sr", "codopant": "Ba", "share": 75}, "added_cations_1e14_per_cm2": {"Ba": 5.44, "Sr": 1.81}, "method": "Learned potentials made this structure. NEP89 quenched the two films, and PET-MAD relaxed them, and then, with every mass set to 25 u, melted the middle of the stack at 5000 K, held it at 3200 K for 4.5 ps, cooled it to 1400 K in 9 ps and then to 100 K, and relaxed it. r²SCAN at 500 eV (PAW, Γ point, dipole correction) then relaxed it for up to 12 steps, towards 0.12 eV/Å. Atoms tagged 0 stayed where the potentials put them, and those tagged 2 moved as one body. The undoped stacks' and crystalline oxides' values were calculated beforehand in the DFT code, with the same PAW files. A threshold shift is the vacuum step of a blank, which is the same stack with a layer of HfO₂, less this stack's.", "check_against_measurements": "This method missed its check: for six elements, differences between mean shifts were 0.32 V off, where 0.25 was allowed and predicting no change gives 0.44. That supports a large change's direction, and not its size. The other quantities are unchecked. No measured shift was compared for Ba. Measured with Sr alone, in other stacks: the most negative of five caps of unknown dose (Kirsch et al., Applied Physics Letters, 2008), whose shifts were 0.25 to 0.6 V in size (Sivasubramani et al., VLSI Symposium 2007).", "limits": "There is no silicon channel, gate metal or fixed charge, and the layer was put at the interface by hand. The potentials have no explicit long-range electrostatics. PET-MAD's energies favour large dipoles more than r²SCAN's do, so it probably exaggerates differences between layers. The slab's free faces can set its gap. The melt's height is fixed by an assumed volume for each oxide, which the added thickness mostly repeats.", "note": "This is one small glass. Its step scatters from glass to glass by 0.6 to 1.2 V, depending on the layer, so only the mean of many is a prediction. A state's shares are as the DFT code divides it among the atoms, and another division would give other shares.", "zero_of_the_shifts": "The blank only adds HfO₂ to HfO₂, which should shift nothing, yet its vacuum step lies 0.26 ± 0.05 V from that of the stack with no layer, for an unknown cause. So the zero of these shifts is unsure by about that much, and those from the blank were mostly more negative than the measured ones.", "threshold_shift_of_all_cells_V": {"mean": -1.369, "standard_error": 0.078, "cells": 128, "mean_from_the_stack_with_no_layer": -1.104}, "r2SCAN": {"vacuum_step_hafnia_less_silica_eV": 0.685, "slab_gap_eV": 3.452, "highest_filled_state_shares": {"O": 0.95, "Si": 0.02, "Hf": 0.0, "Ba": 0.02, "Sr": 0.01}, "lowest_empty_state_shares": {"O": 0.7, "Si": 0.27, "Hf": 0.0, "Ba": 0.03, "Sr": 0.01}, "threshold_shift_V": -2.613, "largest_force_left_eV_per_angstrom": 0.066, "dopants": {"Ba": {"effective_coordination_number": 5.15, "oxygen_bond_angstrom": 2.681, "share_of_its_oxygens_on_Si": 0.74, "share_of_its_oxygens_on_Hf": 0.35}, "Sr": {"effective_coordination_number": 4.48, "oxygen_bond_angstrom": 2.48, "share_of_its_oxygens_on_Si": 0.4, "share_of_its_oxygens_on_Hf": 0.6}}, "Si_O_Si_bridges": 41, "oxygens_on_one_Si": 14, "O_O_bonds": 0}, "structure_from_the_learned_potentials": {"cell_angstrom": [10.5, 10.5, 30.0], "elements": "O O O O Si O O Si Si Si O O Si O O O O Si Si O O O O O Si Si O Si O O O O O Si Si Si O Si Si Si Si O O O O O O Si O O O O O O O O O O Si Si Si O O Si O O Si O O O Si O O O O O Hf O O Hf O O O O Hf O O O O O O O Hf O Hf O Hf O O Hf O O Hf Hf Hf Hf O Hf Hf O O Hf O O Hf O O O O O O Hf Hf O Hf O O O O O Hf Hf Hf O O Hf O Hf O O Hf O O O O Ba Ba O O Sr O O Ba O Ba O Ba Ba Sr O", "tags": "1011010000011000100100010110010101111111100011011001010111101110100100012111122221221221111122111222111211122112121221212111211212122222122112221111111111111111", "positions_angstrom": [[2.715, 6.793, 10.217], [8.428, 9.501, 7.618], [1.35, 2.597, 9.674], [3.275, 6.696, 15.045], [6.46, 1.243, 6.141], [7.978, 8.66, 14.466], [7.334, 5.438, 5.858], [0.918, 10.482, 6.656], [5.293, 10.36, 8.386], [8.407, 6.592, 6.317], [3.147, 2.494, 6.224], [7.158, 3.801, 11.859], [6.542, 9.022, 13.855], [2.041, 4.934, 6.195], [6.105, 4.55, 8.108], [6.341, 0.931, 7.734], [5.431, 10.268, 9.998], [0.314, 2.493, 8.468], [7.405, 8.448, 8.313], [1.535, 0.08, 10.299], [0.814, 1.424, 7.378], [8.409, 8.034, 5.486], [5.873, 8.886, 7.925], [4.818, 5.305, 10.243], [0.693, 5.272, 7.062], [6.117, 8.983, 10.804], [5.717, 1.766, 12.586], [3.574, 0.929, 6.27], [9.287, 2.164, 8.861], [5.418, 2.848, 10.032], [3.861, 0.274, 7.745], [4.649, 8.559, 17.12], [2.281, 0.068, 5.758], [0.544, 9.602, 9.457], [7.522, 5.061, 13.013], [3.785, 7.525, 13.751], [3.826, 6.301, 12.563], [1.168, 6.609, 9.871], [9.061, 1.228, 10.223], [6.36, 1.559, 14.139], [3.249, 9.487, 17.071], [7.872, 6.982, 7.809], [10.147, 10.115, 5.707], [5.003, 0.852, 5.471], [6.717, 9.363, 12.226], [0.47, 8.106, 10.046], [0.218, 3.897, 7.727], [6.41, 2.471, 11.322], [2.926, 8.758, 13.266], [9.927, 5.966, 6.291], [1.153, 6.205, 8.29], [5.004, 7.85, 10.78], [7.592, 0.254, 5.481], [3.596, 0.44, 16.554], [3.555, 4.084, 8.235], [7.557, 1.469, 10.685], [1.999, 8.797, 16.357], [5.415, 2.342, 15.176], [1.276, 1.582, 10.968], [6.264, 4.364, 6.476], [4.094, 6.552, 11.002], [9.554, 10.235, 9.792], [0.29, 5.679, 10.807], [4.898, 4.13, 9.149], [10.144, 1.671, 11.354], [6.743, 2.852, 6.027], [3.355, 4.049, 6.609], [2.155, 2.074, 12.144], [0.94, 9.397, 7.86], [4.732, 4.597, 5.921], [8.635, 9.6, 6.008], [7.422, 8.446, 9.918], [4.491, 9.56, 22.713], [3.08, 9.443, 18.722], [5.37, 7.927, 14.019], [2.707, 4.322, 20.756], [9.293, 4.281, 19.036], [7.26, 0.814, 24.473], [1.962, 9.559, 22.507], [0.72, 2.561, 24.095], [7.26, 7.817, 24.485], [10.268, 7.273, 17.327], [7.26, 4.31, 24.479], [4.817, 4.315, 24.522], [1.495, 6.794, 16.211], [4.817, 7.809, 24.524], [4.496, 2.563, 22.708], [3.261, 7.74, 20.819], [8.391, 7.791, 20.884], [0.076, 5.706, 19.719], [8.147, 6.041, 18.78], [9.083, 4.938, 13.456], [5.965, 2.561, 24.102], [9.739, 9.56, 22.716], [1.009, 3.004, 16.826], [5.762, 4.123, 20.401], [6.847, 2.51, 20.488], [4.818, 0.813, 24.524], [7.211, 6.07, 22.524], [5.964, 9.56, 24.105], [10.163, 1.322, 17.301], [2.383, 2.649, 18.28], [9.569, 1.028, 19.128], [0.715, 6.061, 24.098], [2.018, 2.458, 20.185], [2.103, 9.61, 20.423], [8.423, 0.842, 20.938], [3.377, 7.811, 22.993], [5.96, 6.062, 24.105], [8.02, 2.536, 18.838], [8.245, 4.317, 20.863], [8.624, 7.813, 23.006], [0.052, 2.868, 19.746], [7.21, 9.562, 22.52], [6.738, 5.904, 20.257], [4.494, 6.063, 22.705], [10.072, 4.315, 24.526], [8.634, 9.584, 18.911], [2.013, 7.814, 24.471], [6.081, 0.685, 19.875], [9.74, 6.065, 22.712], [1.914, 6.155, 20.297], [7.215, 9.571, 20.44], [3.157, 0.869, 20.896], [3.38, 4.312, 22.99], [0.754, 8.101, 20.175], [5.486, 5.992, 18.612], [1.967, 2.564, 22.507], [0.332, 6.746, 14.677], [2.014, 4.308, 24.464], [4.376, 7.577, 18.858], [3.382, 0.811, 22.99], [8.628, 4.313, 23.005], [10.073, 0.813, 24.524], [9.743, 2.565, 22.712], [0.719, 9.559, 24.097], [1.856, 4.724, 16.155], [8.63, 0.812, 23.002], [2.013, 0.809, 24.461], [2.671, 6.507, 18.47], [9.619, 7.582, 19.154], [1.964, 6.068, 22.511], [10.071, 7.809, 24.529], [7.216, 2.567, 22.518], [7.926, 1.649, 14.309], [3.195, 0.659, 14.025], [4.705, 4.764, 16.054], [6.64, 5.127, 14.344], [1.047, 2.164, 15.053], [8.692, 6.018, 15.765], [5.936, 10.442, 14.449], [5.926, 8.026, 20.147], [8.396, 5.149, 9.941], [7.523, 6.302, 11.948], [5.958, 0.693, 17.179], [0.788, 0.498, 19.955], [1.035, 4.308, 13.426], [9.636, 7.638, 12.621], [9.741, 0.496, 15.153], [9.835, 4.161, 17.131]]}, "structure_after_r2SCAN": {"cell_angstrom": [10.5, 10.5, 30.0], "elements": "O O O O Si O O Si Si Si O O Si O O O O Si Si O O O O O Si Si O Si O O O O O Si Si Si O Si Si Si Si O O O O O O Si O O O O O O O O O O Si Si Si O O Si O O Si O O O Si O O O O O Hf O O Hf O O O O Hf O O O O O O O Hf O Hf O Hf O O Hf O O Hf Hf Hf Hf O Hf Hf O O Hf O O Hf O O O O O O Hf Hf O Hf O O O O O Hf Hf Hf O O Hf O Hf O O Hf O O O O Ba Ba O O Sr O O Ba O Ba O Ba Ba Sr O", "tags": "1011010000011000100100010110010101111111100011011001010111101110100100012111122221221221111122111222111211122112121221212111211212122222122112221111111111111111", "positions_angstrom": [[2.669, 6.69, 10.281], [8.428, 9.501, 7.618], [1.346, 2.578, 9.675], [3.184, 6.485, 15.042], [6.46, 1.243, 6.141], [7.916, 8.599, 14.439], [7.334, 5.438, 5.858], [0.918, 10.482, 6.656], [5.293, 10.36, 8.386], [8.407, 6.592, 6.317], [3.147, 2.494, 6.224], [7.042, 3.734, 11.814], [6.462, 8.906, 13.839], [2.041, 4.934, 6.195], [6.105, 4.55, 8.108], [6.341, 0.931, 7.734], [5.417, 10.243, 9.995], [0.314, 2.493, 8.468], [7.405, 8.448, 8.313], [1.534, 0.047, 10.293], [0.814, 1.424, 7.378], [8.409, 8.034, 5.486], [5.873, 8.886, 7.925], [4.836, 5.296, 10.232], [0.693, 5.272, 7.062], [6.07, 8.93, 10.789], [5.62, 1.643, 12.497], [3.574, 0.929, 6.27], [9.287, 2.164, 8.861], [5.374, 2.798, 9.975], [3.861, 0.274, 7.745], [4.438, 8.414, 17.094], [2.281, 0.068, 5.758], [0.534, 9.575, 9.458], [7.397, 4.961, 12.977], [3.741, 7.344, 13.786], [3.876, 6.166, 12.571], [1.132, 6.57, 9.88], [9.052, 1.206, 10.206], [6.242, 1.436, 14.06], [3.021, 9.308, 16.988], [7.872, 6.982, 7.809], [10.147, 10.115, 5.707], [5.003, 0.852, 5.471], [6.648, 9.264, 12.223], [0.466, 8.08, 10.042], [0.218, 3.897, 7.727], [6.344, 2.387, 11.274], [2.869, 8.553, 13.252], [9.927, 5.966, 6.291], [1.153, 6.205, 8.29], [4.928, 7.83, 10.74], [7.592, 0.254, 5.481], [3.381, 0.268, 16.5], [3.555, 4.084, 8.235], [7.541, 1.426, 10.652], [1.827, 8.591, 16.201], [5.273, 2.185, 15.097], [1.28, 1.549, 10.956], [6.264, 4.364, 6.476], [4.078, 6.5, 11.024], [9.547, 10.216, 9.76], [0.204, 5.641, 10.77], [4.898, 4.13, 9.149], [10.145, 1.62, 11.343], [6.743, 2.852, 6.027], [3.355, 4.049, 6.609], [2.168, 2.027, 12.129], [0.94, 9.397, 7.86], [4.732, 4.597, 5.921], [8.635, 9.6, 6.008], [7.395, 8.414, 9.916], [4.097, 9.295, 22.59], [2.724, 9.191, 18.605], [5.317, 7.796, 14.061], [2.356, 4.062, 20.647], [8.976, 4.002, 18.923], [6.866, 0.548, 24.35], [1.568, 9.293, 22.384], [0.326, 2.295, 23.972], [6.865, 7.551, 24.361], [10.082, 7.044, 17.255], [6.865, 4.044, 24.356], [4.422, 4.049, 24.398], [1.351, 6.57, 16.206], [4.422, 7.543, 24.401], [4.101, 2.297, 22.585], [2.915, 7.484, 20.693], [8.038, 7.51, 20.746], [-0.253, 5.432, 19.605], [7.836, 5.77, 18.62], [8.974, 4.828, 13.34], [5.571, 2.296, 23.978], [9.344, 9.294, 22.593], [0.772, 2.758, 16.74], [5.439, 3.858, 20.223], [6.511, 2.246, 20.354], [4.424, 0.547, 24.401], [6.817, 5.804, 22.4], [5.569, 9.295, 23.982], [9.904, 1.064, 17.19], [2.083, 2.384, 18.216], [9.243, 0.756, 18.997], [0.32, 5.796, 23.974], [1.665, 2.186, 20.103], [1.746, 9.349, 20.309], [8.075, 0.577, 20.803], [2.983, 7.545, 22.869], [5.565, 5.796, 23.982], [7.69, 2.26, 18.685], [7.898, 4.055, 20.725], [8.23, 7.547, 22.883], [-0.294, 2.594, 19.653], [6.815, 9.297, 22.396], [6.423, 5.65, 20.126], [4.1, 5.797, 22.582], [9.678, 4.049, 24.403], [8.298, 9.32, 18.775], [1.619, 7.548, 24.348], [5.742, 0.415, 19.754], [9.346, 5.799, 22.588], [1.576, 5.892, 20.181], [6.882, 9.312, 20.322], [2.801, 0.596, 20.779], [2.986, 4.046, 22.866], [0.408, 7.823, 20.085], [5.157, 5.779, 18.495], [1.572, 2.298, 22.384], [0.221, 6.49, 14.641], [1.619, 4.042, 24.341], [4.06, 7.368, 18.786], [2.988, 0.546, 22.867], [8.234, 4.047, 22.881], [9.679, 0.547, 24.401], [9.348, 2.299, 22.589], [0.324, 9.293, 23.974], [1.664, 4.474, 16.088], [8.236, 0.546, 22.878], [1.619, 0.543, 24.338], [2.356, 6.275, 18.344], [9.3, 7.311, 19.042], [1.57, 5.802, 22.388], [9.677, 7.544, 24.405], [6.821, 2.301, 22.395], [7.807, 1.544, 14.177], [3.063, 0.475, 13.982], [4.555, 4.539, 16.078], [6.541, 4.973, 14.321], [0.872, 1.928, 14.965], [8.55, 5.756, 15.727], [5.829, 10.322, 14.4], [5.588, 7.762, 20.075], [8.306, 5.149, 9.97], [7.377, 6.242, 11.955], [5.779, 0.463, 17.098], [0.433, 0.227, 19.854], [0.945, 4.138, 13.44], [9.599, 7.476, 12.669], [9.56, 0.267, 15.026], [9.585, 3.898, 17.029]]}, "run_times": ["melt and quench of 2 cells with the learned potential PET-MAD, 64 runs (160 atoms): 3,698 to 8,943 s each on 4 vCPUs (AMD EPYC, Intel Xeon).", "r²SCAN relaxation, 128 runs (160 atoms): 133 to 767 s each on 16 vCPUs (AMD EPYC, Intel Xeon).", "HSE06 single point, 4 runs (160 atoms): 456 to 1,087 s each on 16 vCPUs (AMD EPYC, Intel Xeon)."]}